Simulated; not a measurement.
{"title": "On MgCl₂(10-14), one Mg atom takes 2 H in exchange for the surface's halide", "sort": "ligand exchange", "process": "A model of a step in thermal atomic layer etching. Materials and reagents are varied systematically, so this pair needn't be a known or workable etch.", "surface": "MgCl₂(10-14). The reacting atom is one of the top Mg atoms, chosen for its low coordination. It starts with 5 Cl as neighbours, of which no Cl is terminal.", "notation": "Each energy is that of its equation's right side less the left, so it's negative where energy is released. What isn't in square brackets is a gas.", "series": [{"series": "On chlorides, heavier halides and chlorinated surfaces, a metal atom takes 2 H in exchange for the surface's halide", "what_changes": "the surface", "here": "MgCl₂(10-14)"}, {"series": "On the (10-14) face of a dichloride of the CdCl₂ type, a metal atom takes 2 H in exchange for the surface's halide", "what_changes": "the compound", "here": "MgCl₂"}, {"series": "On MgCl₂(10-14), one Mg atom takes 2 of an anionic ligand in exchange for the surface's halide", "what_changes": "the ligand", "here": "H"}, {"series": "On MgCl₂(10-14), one Mg atom takes one H after another", "what_changes": "their number", "here": 2}, {"series": "On chlorides, heavier halides and chlorinated surfaces, a metal atom takes as many H as its valence", "what_changes": "the surface", "here": "MgCl₂(10-14)"}], "method": {"slab": "The slab was cut from the crystal, at r²SCAN+rVV10's lattice, as a stoichiometric and nonpolar one whose ending the learned potential PET-MAD chose. Both its sides were relaxed in r²SCAN+rVV10 before its lowest atoms were held. For this record DFT relaxed all but the 18 held atoms of the slab's 72 (Mg₂₄Cl₄₈), in a periodic cell of 13.03 by 13.03 Å at 113° (1.56 nm²) that is 27.5 Å high.", "dft": "Plane-wave PAW DFT in our DFT code, with a cutoff of 570 eV (around which the plane waves fade out), the Γ point alone, Gaussian smearing of 0.02 eV and a dipole correction. Each gas is one molecule in a box, at the same cutoff. Structures were converged on r²SCAN+rVV10's own forces, to 0.03 eV/Å unless a doubt says otherwise, by our optimiser, in which a learned potential only chooses the next point. Each energy is then a single point with a search for lower electronic states, magnetic ones included. The values in HSE06-D3(BJ), rev-vdW-DF2, RPBE and ωB97M-V are such single points on r²SCAN+rVV10's structures, and not those methods' own minima or saddles. RPBE has no dispersion term, so can put a state that dispersion binds, as it does a large adsorbed molecule, far too high.", "search": "Each changed surface was searched with the potential PET-MAD-S 1.6, learned from r²SCAN without spin, with D3(BJ) added, in 144 to 480 relaxations from random starts, short hot dynamics, ligands placed anew and hops of anions. Only forms in which every ligand is whole and bonded to the reacting atom, and no other metal atom has moved by over 1.6 Å, were counted. Those counts include a deeper search, from new starts and with more moves of anions, for the surface with 2 H on its Mg atom and 2 Cl fewer and the surface without its Mg atom and 2 Cl. The vacancy was also searched without the limit on moves, which gained 0.1 eV at most. Molecules' shapes and spins were searched with the learned potential OrbMol-v2. DFT relaxed the lowest one or few of each, and its own lowest is given. A lower form may exist.", "crystal": "The bulk crystal is MgCl₂ in the space group R-3m, relaxed in r²SCAN+rVV10, with a 7×7×7 mesh of k-points."}, "known_errors": ["This sort missed our check against the temperatures at which chlorosilanes and TiCl₄ begin to etch fluoride powders, which tests only an order. Over 17 cases, the energy of an atom's whole removal from one flat face in r²SCAN+rVV10 put 28 of 38 like pairs (74%) in the measured order, where the mark was 75% and chance gives 50%. Those cases rest on seven slabs, and no other ligand or sort of surface was tested.", "A search with twice the effort and another seed led DFT to a form of one of the changed surfaces over 0.1 eV lower in 11 of 46 repeated cases (by up to 1.33 eV). Those repeats were made without any deeper search. On halides, slabs with 1.5 to 2.1 times the atoms changed 12 cases' energies by 0.076 eV on average (2.1% of their mean size), and by at most 0.22. VASP, on the same structures and where it found the same total moments, changed 26 cases' energies by 0.035 eV on average (1.3% of their mean size), and by at most 0.18. A finer k-mesh changed 24 cases' energies by 0.007 eV on average (0.2% of their mean size), and by at most 0.08.", "With two or more ligands on the atom, one search alone can miss a far lower form. ", "Molecules and crystals passed our check of the changes between like cases, against measured or tabulated enthalpies, which include the vibrations that these energies lack. r²SCAN+rVV10's mean errors, with their shares of the enthalpies' mean size, were 0.17 eV (5%) for 19 sublimations of halides, 0.10 eV (9%) for 13 gaseous dimers and adducts, 0.31 eV (33%) for 9 gas reactions that each exchange two to four F for Cl (half of it from InF₃ alone) and 0.33 eV (35%) for 4 reactions that form gaseous acetylacetonates. In the first two groups its values mostly lie above the enthalpies. On r²SCAN+rVV10's structures the four shares were 4, 8, 50 and 52% in HSE06-D3(BJ); 11, 10, 39 and 46% in rev-vdW-DF2; 43, 42, 41 and 53% in RPBE; 4, 5, 35 and 24% in ωB97M-V.", "Energies are electronic ones, extrapolated to no smearing, with no zero-point, thermal or entropy terms and no spin–orbit coupling. They hold for this slab and coverage, and the slab's size wasn't varied for this case.", "These are differences between minima. No barrier was calculated, nor any decomposition of the ligands, and each gas is the one written molecule, though some would condense or form larger ones."], "values": [{"quantity": "energy to take up the last ligand from its acid", "definition": "[the surface with 1 H on its Mg atom and 1 Cl fewer] + H₂ → [the surface with 2 H on its Mg atom and 2 Cl fewer] + HCl", "eV": {"r²SCAN+rVV10": 2.28, "HSE06-D3(BJ)": 2.2, "rev-vdW-DF2": 2.14, "RPBE": 1.75, "ωB97M-V": 2.25}, "agreement": "The 4 methods with dispersion agree on the sign, and span 0.14 eV, or 6% of r²SCAN+rVV10's value. RPBE, without dispersion, has the same sign as r²SCAN+rVV10."}, {"quantity": "energy for the atom to leave with its ligands", "definition": "[the surface with 2 H on its Mg atom and 2 Cl fewer] → [the surface without its Mg atom and 2 Cl] + MgH₂", "eV": {"r²SCAN+rVV10": 2.72, "HSE06-D3(BJ)": 2.75, "rev-vdW-DF2": 2.44, "RPBE": 2.0, "ωB97M-V": 2.62}, "agreement": "The 4 methods with dispersion agree on the sign, and span 0.31 eV, or 11% of r²SCAN+rVV10's value. RPBE, without dispersion, has the same sign as r²SCAN+rVV10."}, {"quantity": "energy for the atom to leave as its plain halide", "definition": "[the starting surface] → [the surface without its Mg atom and 2 Cl] + MgCl₂", "eV": {"r²SCAN+rVV10": 3.39, "HSE06-D3(BJ)": 3.48, "rev-vdW-DF2": 3.07, "RPBE": 1.98, "ωB97M-V": 3.39}, "agreement": "The 4 methods with dispersion agree on the sign, and span 0.41 eV, or 12% of r²SCAN+rVV10's value. RPBE, without dispersion, has the same sign as r²SCAN+rVV10."}, {"quantity": "energy of the whole removal from this site", "definition": "[the starting surface] + 2 H₂ → [the surface without its Mg atom and 2 Cl] + MgH₂ + 2 HCl", "eV": {"r²SCAN+rVV10": 7.29, "HSE06-D3(BJ)": 7.16, "rev-vdW-DF2": 6.71, "RPBE": 5.57, "ωB97M-V": 7.08}, "agreement": "The 4 methods with dispersion agree on the sign, and span 0.58 eV, or 8% of r²SCAN+rVV10's value. RPBE, without dispersion, has the same sign as r²SCAN+rVV10."}, {"quantity": "energy of the whole removal from the bulk crystal", "definition": "[one Mg atom's share of the bulk crystal] + 2 H₂ → MgH₂ + 2 HCl", "eV": {"r²SCAN+rVV10": 6.61, "HSE06-D3(BJ)": 6.47, "rev-vdW-DF2": 6.05, "RPBE": 5.11, "ωB97M-V": 6.39}, "agreement": "The 4 methods with dispersion agree on the sign, and span 0.56 eV, or 8% of r²SCAN+rVV10's value. RPBE, without dispersion, has the same sign as r²SCAN+rVV10."}], "notes": ["In the search for the surface with 2 H on its Mg atom and 2 Cl fewer, the learned potential met a form 0.19 eV below its own lowest, in which a ligand broke up or bonded to another atom than a metal's, and which DFT didn't calculate. That potential is unreliable where electrons pass to such a metal: it put a hydride on ZrF₄ 2.2 eV lower with its H moved to an F, which in r²SCAN+rVV10 is 2.7 eV higher.", "With 2 H, a form with a ligand on a neighbouring atom may lie lower.", "With 2 H, 1 H lies under the surface, and no way there was calculated. So that state's energy isn't that of binding on top."], "states": {"about": "All of these are r²SCAN+rVV10's, unless a key names another method. An atom's number is its place in the cell, and a bonded neighbour is any atom within about 1.3 times the sum of the covalent radii. A slab's gap and edges are those of the whole thin slab at its k-points, surface states and underside included, so they aren't the material's own. Where a molecule has no bound empty level, its LUMO is a state of its box. The dipole is the whole cell's, and is positive where its positive end is on top. Numbers differ from state to state. Positions are those of the reacting atom, its ligands and their bonded neighbours, or of the atoms around a vacancy, with the vacuum along +z.", "each": [{"state": "the starting surface", "formula": "Mg₂₄Cl₄₈", "bonded_neighbours_Å": {"Mg24": "Cl66 2.39, Cl61 2.39, Cl48 2.44, Cl58 2.56, Cl59 2.56"}, "bonds_that_tie_it_to_the_surface_Å": {"Mg24": [2.39, 2.39, 2.44, 2.56, 2.56]}, "bader_charges_e": {"Mg24": 1.74}, "gap_eV": {"r²SCAN+rVV10": 6.11, "HSE06-D3(BJ)": 6.69}, "band_edges_from_the_vacuum_eV": {"r²SCAN+rVV10": {"highest_filled": -7.84, "lowest_empty": -1.73}, "HSE06-D3(BJ)": {"highest_filled": -8.43, "lowest_empty": -1.74}}, "dipole_e_Å": 0.01, "positions_Å": "Mg24 9.83 1.74 13.87; Cl48 9.98 1.96 11.45; Cl58 9.31 4.24 13.98; Cl59 12.34 2.24 13.98; Cl61 10.53 -0.49 14.39; Cl66 7.51 1.51 14.39"}, {"state": "the surface with 1 H on its Mg atom and 1 Cl fewer", "formula": "Mg₂₄HCl₄₇", "other_starts_relaxed_by_dft_lie_higher_by_eV": [0.02, 0.09, 0.09], "bonded_neighbours_Å": {"Mg24": "H72 1.88, Cl61 2.39, Cl48 2.43, Cl58 2.55, Cl59 2.69"}, "bonds_that_tie_it_to_the_surface_Å": {"Mg24": [2.39, 2.43, 2.55, 2.69]}, "ligands'_bonds_to_metal_atoms_Å": ["H: H72–Mg23 1.89, H72–Mg24 1.88"], "rise_from_its_starting_place_Å": -0.04, "bader_charges_e": {"Mg24": 1.72, "H72": -0.8}, "gap_eV": {"r²SCAN+rVV10": 5.78, "HSE06-D3(BJ)": 6.3}, "dipole_e_Å": 0.08}, {"state": "the surface with 2 H on its Mg atom and 2 Cl fewer", "formula": "Mg₂₄H₂Cl₄₆", "other_starts_relaxed_by_dft_lie_higher_by_eV": [0.0, 0.0, 0.11], "bonded_neighbours_Å": {"Mg24": "H72 1.89, H71 1.97, Cl60 2.40, Cl57 2.54, Cl58 2.63"}, "bonds_that_tie_it_to_the_surface_Å": {"Mg24": [2.4, 2.54, 2.63]}, "ligands'_bonds_to_metal_atoms_Å": ["H: H71–Mg17 2.07, H71–Mg20 2.11, H71–Mg24 1.97", "H: H72–Mg23 1.88, H72–Mg24 1.89"], "rise_from_its_starting_place_Å": -0.32, "bader_charges_e": {"Mg24": 1.71, "H71": -0.83, "H72": -0.8, "sum over the ligands": -1.63}, "gap_eV": {"r²SCAN+rVV10": 5.7, "HSE06-D3(BJ)": 6.22}, "band_edges_from_the_vacuum_eV": {"r²SCAN+rVV10": {"highest_filled": -7.32, "lowest_empty": -1.62}, "HSE06-D3(BJ)": {"highest_filled": -7.86, "lowest_empty": -1.63}}, "dipole_e_Å": 0.06, "positions_Å": "Mg17 9.54 4.41 11.52; Mg20 12.35 2.49 11.53; Mg23 6.97 3.57 13.76; Mg24 9.73 1.88 13.55; Cl57 9.37 4.36 14.00; Cl58 12.30 2.25 13.98; Cl60 10.35 -0.38 14.07; H71 10.25 2.48 11.75; H72 7.86 1.91 13.82"}, {"state": "H₂", "formula": "H₂", "bonded_neighbours_Å": {"H1": "H2 0.74"}, "bader_charges_e": {"H1": 0.0, "H2": 0.0}}, {"state": "HCl", "formula": "HCl", "bonded_neighbours_Å": {"H1": "Cl2 1.28"}, "bader_charges_e": {"H1": 0.29, "Cl2": -0.29}}, {"state": "the surface without its Mg atom and 2 Cl", "formula": "Mg₂₃Cl₄₆", "bonded_neighbours_Å": {"Cl46": "Mg20 2.39, Mg17 2.39", "Cl63": "Mg23 2.30, Mg17 2.50", "Cl57": "Mg15 2.29, Mg20 2.50", "Mg17": "Cl46 2.39, Cl63 2.50, Cl49 2.51, Cl56 2.58, Cl44 2.59, Cl32 2.61", "Mg23": "Cl63 2.30, Cl62 2.34, Cl56 2.39, Cl54 2.40", "Mg15": "Cl57 2.29, Cl59 2.34, Cl47 2.39, Cl58 2.40", "Cl56": "Mg23 2.39, Mg14 2.50, Mg17 2.58", "Mg14": "Cl44 2.46, Cl31 2.47, Cl40 2.47, Cl56 2.50, Cl41 2.53, Cl54 2.54"}, "gap_eV": {"r²SCAN+rVV10": 5.61, "HSE06-D3(BJ)": 6.21}, "dipole_e_Å": 0.23, "positions_Å": "Mg14 6.40 6.47 11.41; Mg15 13.34 -0.01 13.90; Mg17 9.42 4.27 11.63; Mg23 6.79 4.21 13.86; Cl46 9.98 1.95 11.47; Cl56 6.86 4.01 11.48; Cl57 12.39 2.07 14.11; Cl63 9.07 4.16 14.10"}, {"state": "MgH₂", "formula": "MgH₂", "bonded_neighbours_Å": {"Mg1": "H2 1.70, H3 1.70"}, "bader_charges_e": {"Mg1": 1.54, "H2": -0.77, "H3": -0.77}, "homo_lumo_gap_eV": {"r²SCAN+rVV10": 5.54, "HSE06-D3(BJ)": 5.81}, "positions_Å": "Mg1 8.00 8.00 8.00; H2 9.28 9.03 8.48; H3 6.73 6.97 7.52"}, {"state": "MgCl₂", "formula": "MgCl₂", "bonded_neighbours_Å": {"Mg1": "Cl3 2.17, Cl2 2.17"}, "bader_charges_e": {"Mg1": 1.7, "Cl3": -0.85}}]}, "run_times": ["r²SCAN+rVV10 relaxation in our DFT code, with the learned potential PET-MAD choosing the steps, 11 runs (69 to 72 atoms): 31 to 104 s each on 16 vCPUs (AMD EPYC, Intel Xeon).", "r²SCAN+rVV10 single point in our DFT code, with a search for lower electronic states, 11 runs (69 to 72 atoms): 41 to 125 s each on 16 vCPUs (AMD EPYC, AMD EPYC 9755, Intel Xeon, Intel Xeon 6975P-C).", "search for low forms with the learned potential PET-MAD and D3(BJ), 7 runs (69 to 72 atoms): 470 to 1,214 s each on 16 vCPUs (AMD EPYC, Intel Xeon).", "search for low forms with the learned potential PET-MAD and D3(BJ) (72 atoms): 711 s on 32 vCPUs (AMD EPYC).", "rev-vdW-DF2 single point in our DFT code, with a search for lower electronic states, 5 runs (69 to 72 atoms): 30 to 118 s each on 16 vCPUs (AMD EPYC, Intel Xeon).", "RPBE single point in our DFT code, with a search for lower electronic states, 5 runs (69 to 72 atoms): 20 to 26 s each on 16 vCPUs (AMD EPYC).", "HSE06-D3(BJ) single point in our DFT code, with a search for lower electronic states, 3 runs (69 to 72 atoms): 12 to 16 s each on one H200.", "ωB97M-V single point in our DFT code, with a search for lower electronic states, 3 runs (69 to 72 atoms): 26 to 29 s each on one H200.", "HSE06-D3(BJ) single point in our DFT code, with a search for lower electronic states, 2 runs (72 atoms): 145 to 363 s each on 16 vCPUs (AMD EPYC, Intel Xeon).", "ωB97M-V single point in our DFT code, with a search for lower electronic states, 2 runs (72 atoms): 578 to 580 s each on 16 vCPUs (AMD EPYC, Intel Xeon).", "search for a molecule's low forms with the learned potential OrbMol-v2, 4 runs (2 to 3 atoms): 8 to 16 s each on 8 vCPUs (AMD EPYC).", "r²SCAN+rVV10 relaxation of a molecule in our DFT code, with the learned potential OrbMol-v2 choosing the steps, 4 runs (2 to 3 atoms): 10 to 24 s each on 16 vCPUs (AMD EPYC).", "r²SCAN+rVV10 single point of a molecule in our DFT code, with a search for lower electronic states, 4 runs (2 to 3 atoms): 36 to 193 s each on 8 vCPUs (AMD EPYC, Intel Xeon).", "rev-vdW-DF2 single point of a molecule in our DFT code, with a search for lower electronic states, 4 runs (2 to 3 atoms): 16 to 43 s each on 8 vCPUs (AMD EPYC, Intel Xeon).", "RPBE single point of a molecule in our DFT code, with a search for lower electronic states, 4 runs (2 to 3 atoms): 8 to 23 s each on 8 vCPUs (AMD EPYC, Intel Xeon).", "HSE06-D3(BJ) single point of a molecule in our DFT code, with a search for lower electronic states, 4 runs (2 to 3 atoms): 17 to 44 s each on 8 vCPUs (AMD EPYC, Intel Xeon).", "ωB97M-V single point of a molecule in our DFT code, with a search for lower electronic states, 4 runs (2 to 3 atoms): 52 to 247 s each on 8 vCPUs (AMD EPYC, Intel Xeon).", "r²SCAN+rVV10 single point of the bulk crystal in our DFT code, with a search for lower electronic states (3 atoms): 4 s on 16 vCPUs (AMD EPYC).", "rev-vdW-DF2 single point of the bulk crystal in our DFT code, with a search for lower electronic states (3 atoms): 4 s on 16 vCPUs (AMD EPYC).", "RPBE single point of the bulk crystal in our DFT code, with a search for lower electronic states (3 atoms): 4 s on 16 vCPUs (AMD EPYC).", "HSE06-D3(BJ) single point of the bulk crystal in our DFT code, with a search for lower electronic states (3 atoms): 69 s on 16 vCPUs (AMD EPYC).", "ωB97M-V single point of the bulk crystal in our DFT code, with a search for lower electronic states (3 atoms): 16 s on one H200."]}